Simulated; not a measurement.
{"formula": "Ba6RhN2Cl3", "space_group": "C2/m", "property": "effective masses", "method": {"name": "r²SCAN+rVV10 without spin–orbit coupling or phonons, as the bare bands' conductivity masses, averaged over each edge's carriers at 300 K", "program": "The DFT code and BoltzTraP2 26.3.1", "known_error": "We have no test on the edges of a gap that may lie between d levels, whose masses depend strongly on the functional."}, "notes": ["A carrier's mass is the harmonic mean over directions.", "The distance to the next band is the least at one k-point, among the states within 0.1 eV of the edge.", "Coordinates of k are in the reciprocal axes of the conventional cell.", "The remaining notes are on the crystal's structure and ground state.", "In our tests on compounds of Rh, Ir, Pd, Pt or Au with oxygen or a halogen, the gap in r²SCAN+rVV10 was typically 30 to 50% narrower than HSE06's, which may itself be too wide."], "structure": {"cell": {"a": 7.264, "b": 12.597, "c": 7.945, "beta": 107.89}, "sites": [["Ba", "4i", 0.2882, 0, 0.8014], ["Ba", "8j", 0.244, 0.1775, 0.1985], ["Rh", "2a", 0, 0, 0], ["N", "4g", 0, 0.3327, 0], ["Cl", "2d", 0, 0.5, 0.5], ["Cl", "4h", 0, 0.1629, 0.5]], "relaxed_in": "r²SCAN+rVV10", "starting_structure": "a calculated one from the Alexandria database"}, "values": {"electron_mass_mₑ": 1.9, "electron_masses_by_direction_mₑ": {"at 4° from [101]": 1.1, "at 2° from [10−1]": 2.2, "along b": 4.9}, "electron_density_of_states_mass_mₑ": 3.8, "effective_density_of_conduction_states_at_300_K_per_cm3": 1.8e+20, "conduction_bottom_at": "zone-boundary point k = (0, 1, 0.5)", "distance_to_the_next_conduction_band_eV": 0.31, "hole_mass_mₑ": 2.7, "hole_masses_by_direction_mₑ": {"at 9° from [10−1]": 1.4, "at 3° from [101]": 4.4, "along b": 5.9}, "hole_density_of_states_mass_mₑ": 4.5, "effective_density_of_valence_states_at_300_K_per_cm3": 2.4e+20, "valence_top_at": "near k = (0.56, 0, 0.1)", "distance_to_the_next_valence_band_eV": 0.08}, "ground_state": {"method": "r²SCAN+rVV10", "program": "dft", "energy_above_hull_meV_per_atom": 0, "magnetic_order": "none"}, "run_times": {"this_property": ["r²SCAN+rVV10 single point with band energies, 5 runs (12 atoms, 30 k-points): from 8 s (bands at 53 k-points) to 53 s (bands at 320 k-points) on 16 vCPUs (Intel Xeon), summing to 2.0 min.", "r²SCAN+rVV10 single point with band energies (12 atoms, 30 k-points, bands at 1 k-point): 12 s on 4 vCPUs (Intel Xeon).", "BoltzTraP2, band interpolation and Boltzmann transport (12 atoms, 8 bands, 569 irreducible k-points): 6 s on 4 vCPUs (AMD EPYC).", "Together these used 33 vCPU-minutes."]}}